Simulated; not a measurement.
{"material": "amorphous SiO₂/largely crystalline HfO₂ with an oxide layer of 50% Mg and 50% W", "family": "dipole layers between amorphous silica and largely crystalline hafnia", "design": {"dopant": "Mg", "codopant": "W", "share": 50}, "added_cations_1e14_per_cm2": {"Mg": 3.63, "W": 3.63}, "method": "Learned potentials made this structure. NEP89 quenched the two films, and PET-MAD relaxed them, and then, with every mass set to 25 u, melted the middle of the stack at 5000 K, held it at 3200 K for 4.5 ps, cooled it to 1400 K in 9 ps and then to 100 K, and relaxed it. r²SCAN at 500 eV (PAW, Γ point, dipole correction) then relaxed it for up to 12 steps, towards 0.12 eV/Å. Atoms tagged 0 stayed where the potentials put them, and those tagged 2 moved as one body. The undoped stacks' and crystalline oxides' values were calculated beforehand in the DFT code, with the same PAW files. A threshold shift is the vacuum step of a blank, which is the same stack with a layer of HfO₂, less this stack's.", "check_against_measurements": "This method missed its check: for six elements, differences between mean shifts were 0.32 V off, where 0.25 was allowed and predicting no change gives 0.44. That supports a large change's direction, and not its size. The other quantities are unchecked. No measured shift was compared for W.", "limits": "There is no silicon channel, gate metal or fixed charge, and the layer was put at the interface by hand. The potentials have no explicit long-range electrostatics. PET-MAD's energies favour large dipoles more than r²SCAN's do, so it probably exaggerates differences between layers. The slab's free faces can set its gap. The melt's height is fixed by an assumed volume for each oxide, which the added thickness mostly repeats.", "note": "This is one small glass. Its step scatters from glass to glass by 0.6 to 1.2 V, depending on the layer, so only the mean of many is a prediction. A state's shares are as the DFT code divides it among the atoms, and another division would give other shares.", "zero_of_the_shifts": "The blank only adds HfO₂ to HfO₂, which should shift nothing, yet its vacuum step lies 0.26 ± 0.05 V from that of the stack with no layer, for an unknown cause. So the zero of these shifts is unsure by about that much, and those from the blank were mostly more negative than the measured ones. This layer's mean shift is negative from the blank and positive from the stack with no layer, so the calculation doesn't show which way it moves a threshold.", "threshold_shift_of_all_cells_V": {"mean": -0.218, "standard_error": 0.084, "cells": 128, "mean_from_the_stack_with_no_layer": 0.047}, "r2SCAN": {"vacuum_step_hafnia_less_silica_eV": -1.089, "slab_gap_eV": 3.318, "highest_filled_state_shares": {"O": 0.95, "Si": 0.0, "Hf": 0.04, "W": 0.0, "Mg": 0.0}, "lowest_empty_state_shares": {"O": 0.39, "Si": 0.0, "Hf": 0.06, "W": 0.54, "Mg": 0.0}, "threshold_shift_V": 0.173, "largest_force_left_eV_per_angstrom": 0.082, "dopants": {"Mg": {"effective_coordination_number": 4.65, "oxygen_bond_angstrom": 2.045, "share_of_its_oxygens_on_Si": 0.12, "share_of_its_oxygens_on_Hf": 0.69}, "W": {"effective_coordination_number": 4.42, "oxygen_bond_angstrom": 1.832, "share_of_its_oxygens_on_Si": 0.0, "share_of_its_oxygens_on_Hf": 0.63}}, "Si_O_Si_bridges": 47, "oxygens_on_one_Si": 2, "O_O_bonds": 0}, "structure_from_the_learned_potentials": {"cell_angstrom": [10.5, 10.5, 30.0], "elements": "O O O O O O O O O O Si O O Si O Si O Si Si Si O O Si O Si Si O O O O O O O O O Si Si Si Si O O O O Si Si Si Si O O O O O O Si O Si Si Si O Si Si O O O Si O O O O O O O O O Hf O O Hf O O O O Hf Hf O Hf Hf O O O O O O O Hf Hf Hf O O O Hf O O O O Hf O O O O O Hf Hf O O O O Hf O O O Hf Hf O O Hf Hf O O O Hf O Hf O O Hf Hf O Hf O Hf O O O O O O W W W O Mg Mg O O W O O O O O O O O Mg Mg O O", "tags": "111111010110011001101100110001111110100000001100101011010100010101000000212212122222111121121111122112211112221212222211212122112222211111212211111111111111111111111111", "positions_angstrom": [[1.99, 5.723, 12.326], [4.39, 6.771, 12.949], [9.519, 10.203, 10.982], [1.432, 0.444, 10.039], [10.234, 4.861, 11.114], [0.56, 4.037, 13.578], [4.453, 9.65, 6.979], [9.884, 0.647, 13.446], [8.537, 1.467, 6.531], [8.651, 6.923, 10.975], [3.602, 5.637, 12.074], [7.376, 3.233, 5.218], [0.946, 4.693, 7.22], [4.024, 2.622, 12.336], [5.687, 10.498, 10.712], [6.876, 3.673, 9.141], [5.668, 2.308, 6.743], [5.934, 0.165, 12.292], [1.783, 1.984, 10.441], [7.638, 4.477, 6.259], [7.652, 4.601, 10.219], [6.948, 2.12, 9.667], [7.037, 1.801, 6.003], [3.736, 7.984, 9.038], [1.258, 2.594, 13.406], [10.46, 10.309, 9.707], [4.227, 7.091, 6.632], [0.634, 2.072, 6.811], [2.06, 8.692, 7.113], [8.993, 8.733, 12.998], [4.35, 4.204, 12.363], [3.875, 5.887, 10.496], [7.491, 0.39, 12.576], [0.949, 2.246, 11.83], [9.835, 6.314, 13.2], [10.15, 5.696, 7.243], [8.63, 7.232, 12.579], [1.544, 3.213, 7.549], [5.978, 0.838, 9.39], [6.539, 0.26, 5.626], [0.088, 8.867, 8.945], [5.784, 6.479, 8.608], [7.687, 3.846, 7.757], [4.573, 2.698, 7.869], [5.67, 7.692, 12.529], [4.788, 7.004, 9.77], [0.469, 8.68, 7.363], [9.09, 5.178, 6.118], [5.701, 7.697, 10.902], [5.279, 3.87, 8.783], [5.469, 9.258, 12.984], [10.352, 9.984, 6.587], [3.318, 2.21, 10.944], [8.983, 10.265, 12.495], [9.738, 0.863, 8.718], [0.416, 5.274, 12.549], [5.798, 6.813, 7.001], [9.015, 5.52, 10.242], [4.536, 1.378, 8.824], [9.944, 0.983, 7.117], [3.575, 8.362, 7.449], [7.073, 7.045, 13.065], [6.461, 5.6, 6.172], [4.16, 9.824, 18.946], [6.073, 9.755, 6.842], [5.194, 1.567, 12.741], [9.519, 5.755, 8.736], [6.605, 8.215, 6.69], [3.15, 3.108, 7.208], [6.627, 10.364, 8.258], [1.504, 2.949, 9.136], [10.481, 7.232, 6.846], [4.574, 1.286, 22.965], [1.332, 2.384, 19.532], [1.072, 8.008, 24.355], [1.069, 9.262, 22.771], [6.291, 7.858, 21.064], [6.32, 5.423, 23.254], [4.254, 2.138, 19.719], [1.074, 6.536, 22.967], [6.32, 4.048, 24.724], [8.068, 9.264, 22.772], [9.821, 5.425, 23.254], [4.573, 2.756, 24.356], [9.988, 1.83, 17.355], [0.939, 4.024, 20.668], [9.932, 1.304, 19.47], [9.807, 5.206, 21.181], [8.071, 6.539, 22.964], [8.954, 2.831, 15.316], [6.301, 10.366, 21.044], [1.075, 4.01, 22.775], [6.918, 3.357, 16.864], [8.269, 0.03, 19.051], [4.806, 3.769, 20.689], [9.778, 6.516, 18.856], [0.989, 8.968, 20.62], [2.823, 1.608, 24.782], [2.821, 4.049, 24.733], [0.483, 9.886, 16.004], [8.148, 3.921, 20.659], [9.817, 1.61, 24.782], [2.823, 6.86, 24.782], [5.419, 4.616, 18.86], [7.482, 8.072, 18.868], [6.32, 6.535, 19.559], [6.034, 0.532, 17.705], [6.321, 9.3, 24.73], [8.072, 1.291, 22.956], [4.572, 6.538, 22.963], [2.794, 10.379, 21.085], [9.819, 0.174, 23.255], [2.719, 0.942, 19.271], [6.32, 6.857, 24.781], [9.821, 6.859, 24.78], [4.578, 9.263, 22.77], [4.569, 4.011, 22.773], [2.821, 0.174, 23.254], [2.59, 7.782, 20.882], [6.538, 2.699, 20.77], [1.07, 1.286, 22.971], [4.371, 8.735, 20.698], [4.573, 8.008, 24.354], [9.794, 2.671, 20.963], [2.822, 9.301, 24.723], [8.071, 2.758, 24.351], [7.496, 9.567, 17.408], [3.054, 0.9, 17.305], [8.072, 4.016, 22.769], [6.326, 1.607, 24.779], [8.071, 8.008, 24.356], [9.82, 4.051, 24.726], [6.324, 0.171, 23.254], [0.923, 10.332, 19.103], [8.09, 5.48, 19.268], [9.848, 0.959, 15.414], [7.956, 9.17, 20.651], [5.628, 5.801, 16.227], [1.071, 2.759, 24.359], [8.49, 2.833, 18.894], [2.822, 5.421, 23.259], [9.816, 9.301, 24.727], [9.749, 7.896, 20.374], [6.312, 5.206, 21.162], [7.992, 0.198, 15.854], [1.306, 7.726, 18.569], [9.785, 10.395, 21.128], [4.818, 4.546, 17.062], [0.904, 8.319, 16.81], [8.737, 3.364, 17.042], [1.131, 1.868, 14.853], [6.108, 1.185, 19.602], [3.066, 1.774, 15.514], [4.475, 7.165, 19.31], [5.737, 8.695, 16.786], [4.333, 9.856, 16.97], [2.923, 2.494, 13.526], [2.912, 8.794, 16.666], [9.59, 8.033, 17.346], [2.91, 4.763, 20.9], [1.056, 7.062, 15.685], [9.44, 4.97, 17.142], [4.63, 0.356, 15.46], [0.842, 5.311, 19.152], [6.143, 1.662, 16.051], [2.664, 6.305, 19.232], [4.52, 3.046, 16.025], [3.234, 5.19, 17.464]]}, "structure_after_r2SCAN": {"cell_angstrom": [10.5, 10.5, 30.0], "elements": "O O O O O O O O O O Si O O Si O Si O Si Si Si O O Si O Si Si O O O O O O O O O Si Si Si Si O O O O Si Si Si Si O O O O O O Si O Si Si Si O Si Si O O O Si O O O O O O O O O Hf O O Hf O O O O Hf Hf O Hf Hf O O O O O O O Hf Hf Hf O O O Hf O O O O Hf O O O O O Hf Hf O O O O Hf O O O Hf Hf O O Hf Hf O O O Hf O Hf O O Hf Hf O Hf O Hf O O O O O O W W W O Mg Mg O O W O O O O O O O O Mg Mg O O", "tags": "111111010110011001101100110001111110100000001100101011010100010101000000212212122222111121121111122112211112221212222211212122112222211111212211111111111111111111111111", "positions_angstrom": [[1.931, 5.734, 12.331], [4.349, 6.741, 12.953], [9.483, 10.212, 10.985], [1.406, 0.433, 10.048], [10.203, 4.874, 11.106], [0.465, 4.024, 13.555], [4.453, 9.65, 6.979], [9.729, 0.683, 13.481], [8.537, 1.467, 6.531], [8.614, 6.936, 10.965], [3.543, 5.608, 12.095], [7.376, 3.233, 5.218], [0.946, 4.693, 7.22], [3.875, 2.56, 12.418], [5.628, 10.508, 10.706], [6.876, 3.673, 9.141], [5.668, 2.308, 6.743], [5.844, 0.149, 12.292], [1.719, 1.98, 10.451], [7.638, 4.477, 6.259], [7.634, 4.612, 10.217], [6.951, 2.118, 9.663], [7.037, 1.801, 6.003], [3.736, 7.984, 9.038], [1.067, 2.535, 13.418], [10.437, 10.302, 9.715], [4.227, 7.091, 6.632], [0.634, 2.072, 6.811], [2.06, 8.692, 7.113], [8.922, 8.744, 12.983], [4.192, 4.148, 12.469], [3.872, 5.847, 10.518], [7.404, 0.39, 12.536], [0.83, 2.226, 11.812], [9.783, 6.321, 13.195], [10.15, 5.696, 7.243], [8.581, 7.235, 12.571], [1.544, 3.213, 7.549], [5.978, 0.838, 9.39], [6.539, 0.26, 5.626], [0.088, 8.867, 8.945], [5.784, 6.479, 8.608], [7.687, 3.846, 7.757], [4.573, 2.698, 7.869], [5.622, 7.67, 12.532], [4.767, 6.977, 9.773], [0.469, 8.68, 7.363], [9.09, 5.178, 6.118], [5.666, 7.682, 10.907], [5.279, 3.87, 8.783], [5.409, 9.235, 12.982], [10.352, 9.984, 6.587], [3.242, 2.189, 10.983], [8.9, 10.277, 12.482], [9.738, 0.863, 8.718], [0.361, 5.278, 12.549], [5.798, 6.813, 7.001], [8.992, 5.535, 10.236], [4.536, 1.378, 8.824], [9.944, 0.983, 7.117], [3.575, 8.362, 7.449], [7.029, 7.029, 13.066], [6.461, 5.6, 6.172], [3.764, 9.799, 19.056], [6.073, 9.755, 6.842], [5.068, 1.514, 12.798], [9.519, 5.755, 8.736], [6.605, 8.215, 6.69], [3.15, 3.108, 7.208], [6.627, 10.364, 8.258], [1.504, 2.949, 9.136], [10.481, 7.232, 6.846], [4.093, 1.189, 23.065], [0.878, 2.329, 19.651], [0.591, 7.91, 24.455], [0.588, 9.164, 22.872], [5.85, 7.789, 21.151], [5.839, 5.326, 23.355], [3.766, 2.086, 19.854], [0.593, 6.439, 23.067], [5.839, 3.951, 24.825], [7.587, 9.166, 22.872], [9.34, 5.327, 23.355], [4.092, 2.658, 24.457], [9.601, 1.809, 17.426], [0.462, 3.969, 20.769], [9.484, 1.261, 19.557], [9.326, 5.127, 21.296], [7.59, 6.442, 23.065], [8.635, 2.827, 15.377], [5.825, 10.292, 21.132], [0.594, 3.913, 22.875], [6.542, 3.341, 16.896], [7.834, -0.009, 19.145], [4.335, 3.719, 20.794], [9.31, 6.485, 18.92], [0.529, 8.91, 20.713], [2.342, 1.511, 24.882], [2.34, 3.952, 24.833], [0.139, 9.868, 16.07], [7.676, 3.861, 20.744], [9.336, 1.512, 24.882], [2.342, 6.762, 24.883], [4.976, 4.541, 18.95], [7.029, 8.044, 18.945], [5.871, 6.494, 19.644], [5.642, 0.52, 17.775], [5.84, 9.202, 24.83], [7.591, 1.194, 23.056], [4.09, 6.441, 23.063], [2.32, 10.305, 21.172], [9.338, 0.076, 23.356], [2.255, 0.885, 19.362], [5.839, 6.76, 24.882], [9.34, 6.762, 24.881], [4.096, 9.165, 22.87], [4.088, 3.914, 22.874], [2.34, 0.076, 23.355], [2.128, 7.722, 20.976], [6.073, 2.638, 20.833], [0.589, 1.189, 23.072], [3.918, 8.674, 20.796], [4.092, 7.91, 24.455], [9.313, 2.601, 21.061], [2.341, 9.203, 24.824], [7.59, 2.66, 24.451], [7.115, 9.544, 17.48], [2.667, 0.881, 17.415], [7.59, 3.918, 22.869], [5.845, 1.509, 24.88], [7.59, 7.911, 24.456], [9.339, 3.954, 24.826], [5.843, 0.074, 23.354], [0.468, 10.276, 19.18], [7.642, 5.449, 19.373], [9.545, 0.968, 15.474], [7.504, 9.121, 20.74], [5.137, 5.821, 16.388], [0.59, 2.662, 24.459], [8.09, 2.822, 18.95], [2.341, 5.324, 23.36], [9.335, 9.203, 24.827], [9.284, 7.844, 20.454], [5.838, 5.143, 21.251], [7.73, 0.126, 15.937], [0.855, 7.696, 18.671], [9.328, 10.333, 21.223], [4.337, 4.535, 17.182], [0.488, 8.302, 16.911], [8.344, 3.345, 17.102], [0.857, 1.892, 14.905], [5.594, 1.114, 19.703], [2.708, 1.725, 15.614], [4.017, 7.104, 19.411], [5.34, 8.682, 16.871], [3.933, 9.822, 17.074], [2.733, 2.354, 13.562], [2.506, 8.766, 16.794], [9.16, 8.033, 17.416], [2.436, 4.707, 21.013], [0.662, 7.039, 15.797], [9.014, 4.968, 17.22], [4.222, 0.315, 15.55], [0.362, 5.285, 19.274], [5.686, 1.673, 16.153], [2.188, 6.266, 19.354], [4.103, 3.037, 16.128], [2.743, 5.13, 17.595]]}, "run_times": ["melt and quench of 2 cells with the learned potential PET-MAD, 64 runs (168 atoms): 2,163 to 6,279 s each on 4 vCPUs (AMD EPYC, Intel Xeon).", "r²SCAN relaxation, 128 runs (168 atoms): 108 to 1,215 s each on 16 vCPUs (AMD EPYC, Intel Xeon).", "HSE06 single point, 4 runs (168 atoms): 489 to 774 s each on 16 vCPUs (AMD EPYC)."]}